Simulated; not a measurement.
{"material": "PtSSe on MoS₂", "family": "stacked monolayers of transition-metal dichalcogenides", "design": {"first": "MoS2", "second": "PtSSe"}, "what": "The band offsets of one monolayer on another. The barrier for an electron is the second sheet's conduction edge less the first's, and for a hole the first's valence edge less the second's. Where a sheet's two faces are of different elements, the one named last faces the other sheet. A polar sheet's free structure may be given either way up. No sheet's stability was tested. Structures are Cartesian, in Å.", "method": "Each free sheet is relaxed in r²SCAN+rVV10 within its structure type, after a rough relaxation in PBEsol. Its band edges against the vacuum are HSE06's, with r²SCAN's shift by spin–orbit coupling. A slightly strained common cell, relaxed in r²SCAN+rVV10, adds the dipole that joining makes. It stands for a twisted or incommensurate stack, on which the spacing and binding depend. The sheets' mixing of states and screening of each other are left out, as are excitons, and an alloy is one ordered cell. All is in VASP, without spin polarisation.", "check_against_measurements": {"summary": "Five measured barriers for electrons, all between dichalcogenides of Mo, W or Pt, were missed by 0.07 eV on average, and the difference between two that share a sheet by 0.13 eV, against 0.29 for predicting no change. Three are differences of excitons' energies that neglect their binding, so are probably too small (Baranowski 2017, Catanzaro 2023, Zhao 2024), one is converted from a valence offset (Li 2021, with Goryca 2019's gaps), and the only one from tunnelling spectra was missed by 0.26 eV (Zhang 2025). No polar sheet, no sheet of Zr, Hf or Pd, and no gap or binding energy was checked.", "properties": {"barrier for electrons": {"bar": "missed, with only five measured junctions and four independent changes, where it asks for six of each (their error in a change was 0.13 eV, against 0.29 for predicting none)", "least_change_taken_as_resolved": "0.3 eV"}}, "failed": {"barrier for holes": "an error in a change of 1.12 eV, against a bar of 0.35 and 1.07 for predicting no change, mostly through three doubtful measurements among nine"}}, "caution": "Some of these results are doubtful; see the notes after them.", "first": {"name": "MoS2", "formula": "MoS2", "structure_type": "trigonal prisms, like MoS₂", "edges_against_the_facing_vacuum_eV": {"r2SCAN": {"valence": -6.111, "conduction": -4.344}, "HSE06": {"valence": -6.361, "conduction": -4.207}, "HSE06_with_spin_orbit_shift": {"valence": -6.286, "conduction": -4.212}}, "edges_in_this_cell's_zone": ["K", "K"], "gap_eV": 2.074, "least_direct_gap_eV": 2.074, "vacuum_rise_from_far_to_facing_side_eV": 0.0, "before_relaxing": {"symbols": ["S", "Mo", "S"], "cell": [[3.1571, 0.0, 0.0], [-1.57855, 2.734129, 0.0], [0.0, 0.0, 17.153204]], "positions": [[-0.0, 1.822753, 7.0], [0.0, 0.0, 8.576602], [-0.0, 1.822753, 10.153204]]}, "relaxed": {"symbols": ["S", "Mo", "S"], "cell": [[3.174149, 0.0, 0.0], [-1.587075, 2.748894, 0.0], [0.0, 0.0, 17.111484]], "positions": [[-0.0, 1.832596, 7.0], [-0.0, 0.0, 8.555742], [-0.0, 1.832596, 10.111484]]}}, "second": {"name": "PtSSe", "formula": "PtSeS", "structure_type": "octahedra, like CdI₂", "edges_against_the_facing_vacuum_eV": {"r2SCAN": {"valence": -5.9, "conduction": -4.115}, "HSE06": {"valence": -6.179, "conduction": -3.911}, "HSE06_with_spin_orbit_shift": {"valence": -6.042, "conduction": -3.931}}, "edges_in_this_cell's_zone": ["Γ", "0.45 Å⁻¹ from Γ"], "gap_eV": 2.111, "least_direct_gap_eV": 2.29, "vacuum_rise_from_far_to_facing_side_eV": -0.744, "before_relaxing": {"symbols": ["S", "Pt", "Se"], "cell": [[3.4463, 0.0, 0.0], [-1.72315, 2.984583, 0.0], [0.0, 0.0, 16.970596]], "positions": [[-0.0, 1.989722, 7.0], [0.0, 0.0, 8.359818], [1.72315, 0.994861, 9.970596]]}, "relaxed": {"symbols": ["S", "Pt", "Se"], "cell": [[3.606292, 0.0, 0.0], [-1.803146, 3.12314, 0.0], [0.0, 0.0, 16.576884]], "positions": [[-0.0, 2.082093, 7.0], [-0.0, 0.0, 8.224162], [1.803146, 1.041047, 9.576884]]}}, "alignment": "type II, with electrons in MoS₂ and holes in PtSSe, 1.86 eV apart", "barriers_from_first_into_second_eV": {"electron": 0.247, "hole": -0.21}, "stack": {"principal_strains": [[-0.008, -0.008], [0.0082, 0.0082]], "spacing_A": 3.512, "rigid_binding_meV_per_A2": 16.05, "rise_of_second_sheet_by_the_dipole_eV": -0.034, "before_relaxing": {"symbols": ["S", "Mo", "S", "S", "Mo", "S", "S", "Mo", "S", "S", "Mo", "S", "S", "Pt", "Se", "S", "Pt", "Se", "S", "Pt", "Se"], "cell": [[6.297496, 0.0, 0.0], [-3.148749, 5.453792, 0.0], [0.0, 0.0, 23.027368]], "positions": [[0.0, 1.817931, 7.0], [0.0, 0.0, 8.555742], [0.0, 1.817931, 10.111484], [-1.574374, 4.544826, 7.0], [-1.574374, 2.726896, 8.555742], [-1.574374, 4.544826, 10.111484], [3.148748, 1.817931, 7.0], [3.148748, 0.0, 8.555742], [3.148748, 1.817931, 10.111484], [1.574374, 4.544826, 7.0], [1.574374, 2.726896, 8.555742], [1.574374, 4.544826, 10.111484], [2.409165, 0.17, 16.027368], [3.458748, 1.987931, 14.803206], [1.359582, 1.98793, 13.450484], [-0.739583, 1.987931, 16.027368], [0.309999, 3.805861, 14.803206], [-1.789166, 3.805861, 13.450484], [2.409165, 3.805861, 16.027368], [0.31, 0.17, 14.803206], [4.50833, 0.17, 13.450484]]}, "relaxed": {"symbols": ["S", "Mo", "S", "S", "Mo", "S", "S", "Mo", "S", "S", "Mo", "S", "S", "Pt", "Se", "S", "Pt", "Se", "S", "Pt", "Se"], "cell": [[6.297496, 0.0, 0.0], [-3.148749, 5.453792, 0.0], [0.0, 0.0, 23.18979]], "positions": [[-0.000628, 1.817783, 7.000562], [-0.000905, 6.1e-05, 8.565271], [-0.003134, 1.817956, 10.131519], [-1.574478, 4.545074, 7.0], [-1.575004, 2.727417, 8.566083], [-1.573251, 4.548372, 10.125394], [3.148708, 1.817872, 7.001527], [3.149653, 0.000494, 8.565561], [3.149395, 1.818236, 10.134451], [1.574206, 4.544117, 7.000308], [1.573955, 2.725179, 8.566287], [1.57473, 4.539904, 10.128961], [2.407838, 0.168678, 16.18979], [3.45946, 1.988346, 14.981349], [1.363889, 1.988926, 13.639947], [-0.738786, 1.987863, 16.189534], [0.311134, 3.806335, 14.97727], [-1.790363, 3.800745, 13.644407], [2.408268, 3.807084, 16.189668], [0.310939, 0.171006, 14.976273], [4.506858, 0.174745, 13.641638]]}}, "notes_on_the_results": {"warnings": ["One barrier is too near zero for this method to settle the type of alignment."]}, "run_times": ["r²SCAN+rVV10 relaxation of a free sheet in VASP, on 10×10 k-points (3 atoms): 214 s on 16 vCPUs (AMD EPYC).", "r²SCAN and HSE06 bands of a free sheet in VASP, on 18×18 k-points, 2 runs (3 atoms): 207 to 274 s each on 16 vCPUs (AMD EPYC).", "r²SCAN bands of a free sheet with spin–orbit coupling in VASP, on 36×36 k-points, 2 runs (3 atoms): 238 to 374 s each on 16 vCPUs (AMD EPYC, Intel Xeon).", "r²SCAN+rVV10 relaxation of a free sheet in VASP, on 9×9 k-points (3 atoms): 334 s on 16 vCPUs (Intel Xeon).", "r²SCAN+rVV10 search for the stack's spacing in VASP, on 4×4 k-points (21 atoms): 978 s on 16 vCPUs (Intel Xeon).", "r²SCAN+rVV10 relaxation of the stack in VASP, on 4×4 k-points (21 atoms): 670 s on 16 vCPUs (AMD EPYC).", "r²SCAN+rVV10 energy and dipole of the stack in VASP, on 4×4 k-points (21 atoms): 173 s on 16 vCPUs (AMD EPYC).", "r²SCAN+rVV10 energy and dipole of the stack's lower sheet in VASP, on 4×4 k-points (12 atoms): 172 s on 16 vCPUs (AMD EPYC).", "r²SCAN+rVV10 energy and dipole of the stack's upper sheet in VASP, on 4×4 k-points (9 atoms): 125 s on 16 vCPUs (AMD EPYC)."]}